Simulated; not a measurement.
{"formula": "Ba2InSbS5", "space_group": "Cmc2_1", "property": "Seebeck coefficient against doping and temperature", "of": {"carriers": "electrons"}, "method": {"name": "Boltzmann equation at a constant relaxation time, on HSE06's bands with spin–orbit coupling, as our own script fitted them to its levels and r²SCAN's", "program": "The DFT code and BoltzTraP2 26.3.1", "known_error": "In our only tests with gaps over 1 eV in r²SCAN, on three oxides and TiCoSb, whose gaps reach 2.2 eV, it fell short of all 14 measured coefficients, typically by a third. Our checks add no k-points between the lines that a note describes, so a value can occasionally be off by several times what they show, above all where many bands cross near an edge, as in a supercell."}, "notes": ["Each mass is that of one parabolic band with as many electrons and the same conductivity or Seebeck coefficient.", "While one sign of carrier conducts, the coefficient depends on how the relaxation time changes with energy, and not on its length. The second set of values has scattering in proportion to the density of states, which in doped crystals missed measurements by more, nearly always falling short, and sometimes had the wrong sign.", "The highest power factor is sought among the dopings of 10¹⁷ to 10²¹ per cm³ that give the coefficient the carriers' own sign, and leave the Fermi level within 0.5 eV of the gap.", "Doping only moves the Fermi level in the static crystal's bands, which is crude at 10²¹ per cm³. Phonon drag and polarons are left out, and whether the crystal can be so doped or so heated isn't calculated.", "The remaining notes are on the crystal's structure and ground state.", "The gap in r²SCAN+rVV10 is typically 20 to 30% too narrow, by our tests."], "caution": "Some of these results are doubtful; see the notes after them.", "values": {"net_doping_per_cm3": [1e+18, 1e+19, 1e+20, 1e+21], "seebeck_coefficient_microvolt_per_K": {"300 K": [-558, -361, -175, -29], "600 K": [-638, -440, -244, -62], "900 K": [-675, -476, -279, -88]}, "seebeck_coefficient_with_scattering_by_density_of_states_microvolt_per_K": {"300 K": [-512, -314, -132, -33], "600 K": [-608, -410, -221, -67], "900 K": [-661, -463, -269, -92]}, "seebeck_coefficient_by_axis_microvolt_per_K": {"a": {"300 K": [-563, -365, -180, -29], "600 K": [-642, -444, -248, -61], "900 K": [-677, -479, -281, -86]}, "b": {"300 K": [-519, -322, -134, -2], "600 K": [-586, -388, -191, -29], "900 K": [-621, -423, -225, -46]}, "c": {"300 K": [-545, -348, -158, -39], "600 K": [-614, -416, -220, -115], "900 K": [-676, -478, -284, -150]}}, "conductivity_over_relaxation_time_1e18_per_ohm_m_s": {"300 K": [0.041, 0.41, 4.1, 35], "600 K": [0.04, 0.4, 3.9, 35], "900 K": [0.038, 0.38, 3.8, 34]}, "conductivity_over_relaxation_time_by_axis_1e18_per_ohm_m_s": {"a": {"300 K": [0.11, 1.1, 11, 100], "600 K": [0.11, 1.1, 11, 98], "900 K": [0.1, 1.0, 10, 95]}, "b": {"300 K": [0.01, 0.099, 0.85, 2.4], "600 K": [0.0067, 0.067, 0.6, 2.5], "900 K": [0.005, 0.05, 0.46, 2.5]}, "c": {"300 K": [0.0065, 0.065, 0.63, 2.4], "600 K": [0.0054, 0.053, 0.51, 3.6], "900 K": [0.0048, 0.048, 0.47, 4.6]}}, "undoped_seebeck_coefficient_microvolt_per_K": {"900 K": -207}, "undoped_seebeck_coefficient_with_scattering_by_density_of_states_microvolt_per_K": {"900 K": -288}, "undoped_seebeck_coefficient_by_axis_microvolt_per_K": {"a": {"900 K": -486}, "b": {"900 K": 3}, "c": {"900 K": 910}}, "undoped_conductivity_over_relaxation_time_1e18_per_ohm_m_s": {"900 K": 9.5e-05}, "undoped_conductivity_over_relaxation_time_by_axis_1e18_per_ohm_m_s": {"a": {"900 K": 0.00022}, "b": {"900 K": 1.4e-05}, "c": {"900 K": 5.2e-05}}, "undoped_carriers_of_each_sign_per_cm3": {"900 K": 1500000000000000.0}, "fermi_level_above_the_conduction_band_bottom_eV": {"300 K": [-0.1, -0.04, 0.03, 0.22], "600 K": [-0.26, -0.14, -0.01, 0.22], "900 K": [-0.43, -0.26, -0.07, 0.22]}, "conductivity_mass_in_electron_masses": {"300 K": [0.69, 0.69, 0.68, 0.8], "600 K": [0.71, 0.71, 0.71, 0.81], "900 K": [0.74, 0.74, 0.75, 0.83]}, "seebeck_mass_in_electron_masses": {"300 K": [1.7, 1.6, 1.7, 0.95], "600 K": [1.5, 1.5, 1.5, 1.1], "900 K": [1.4, 1.4, 1.3, 1.0]}, "highest_power_factor_over_relaxation_time_1e10_W_per_m_K2_s": {"300 K": 13, "600 K": 28, "900 K": 38}, "doping_at_that_power_factor_per_cm3": {"300 K": 2e+20, "600 K": 3e+20, "900 K": 3e+20}, "seebeck_coefficient_at_that_power_factor_microvolt_per_K": {"300 K": -131, "600 K": -168, "900 K": -174}, "gap_of_these_bands_eV": 1.88}, "structure": {"cell": {"a": 4.148, "b": 18.252, "c": 12.728}, "sites": [["Ba", "4a", 0, 0.1127, 0], ["Ba", "4a", 0, 0.131, 0.3808], ["In", "4a", 0, 0.4413, 0.2404], ["Sb", "4a", 0, 0.2189, 0.6664], ["S", "4a", 0, 0.0419, 0.6339], ["S", "4a", 0, 0.2833, 0.0289], ["S", "4a", 0, 0.3131, 0.3197], ["S", "4a", 0, 0.3528, 0.6877], ["S", "4a", 0, 0.4959, 0.909]], "relaxed_in": "r²SCAN+rVV10", "starting_structure": "a calculated one from the Alexandria database"}, "ground_state": {"method": "r²SCAN+rVV10", "program": "dft", "energy_above_hull_meV_per_atom": 10, "magnetic_order": "none"}, "notes_on_the_results": {"notes": ["The bands are r²SCAN's, corrected by a fit to HSE06's own levels at 48 k-points. Near the edges the fit misses a point that is left out of it by about 5 meV, on average.", "The bands have a gap of 1.88 eV, against a gap of 1.49 eV in r²SCAN with spin–orbit coupling.", "The sums count the calculated bands' states within 1.2 eV of the band edges, with BoltzTraP2's limit on the Fermi function's argument (fd._FD_XMAX) set to 60. For the second set, our script finds the mean squared velocity at each energy in bins of 0.005 meV, on up to eight randomly shifted k-meshes.", "BoltzTraP2 interpolated the bands from 999 k-points that symmetry leaves distinct, and misses further points near the edges by about 1 meV. The crystal's lattice planes lie up to 12.7 Å apart, so each k-point near a band edge was put on a line of 16 across the zone, at right angles to those planes. As a check, the sums were repeated with lines of half as many, and with a Fourier series that is smoother from one line to the next, each time with other random shifts. That changes the given tables of Seebeck coefficients and conductivities by 5% or less, with a coefficient's size taken as at least 86 μV/K and at most 500.", "The undoped values hang on the gap, and the coefficient above all on the assumption that electrons and holes have the same relaxation time. At 900 K they hold only for a perfect crystal, since a real one's defects can outnumber so few carriers. At 300 and 600 K so few carriers cross the gap that they aren't given.", "The values without an axis are for grains of all orientations side by side. It can conduct under 5% as well along b and along c as it does at best, so the coefficient there is of little use."]}, "run_times": {"this_property": ["r²SCAN single point, 2 runs (18 atoms): 17 s (20 k-points) and 40 s (80 k-points) on 4 vCPUs (AMD EPYC).", "r²SCAN single point with band energies, 3 runs (18 atoms, 20 k-points): from 16 s (bands at 49 k-points) to 17 s (bands at 33 k-points) on 16 vCPUs (AMD EPYC), summing to 49 s.", "r²SCAN+SOC single point with band energies, 7 runs (18 atoms, 20 k-points): from 14 s (bands at 6 k-points) to 3.5 min (bands at 79 k-points) on 16 vCPUs, summing to 8.1 min.", "Gaussian-process model of a hybrid's correction to the bands, 4 runs: 2 to 3 s each on 4 vCPUs (AMD EPYC), summing to 9 s.", "HSE06+SOC single point with band energies, 4 runs (18 atoms, 10 k-points, light settings): from 4.7 min (bands at 12 k-points) to 9.4 min (bands at 9 k-points) on 32 vCPUs (Intel Xeon), summing to 26 min.", "r²SCAN+SOC single point with band energies, 8 runs (18 atoms, 20 k-points, bands at 87 k-points): 1.9 to 3.0 min each on 16 vCPUs (Intel Xeon), summing to 20 min.", "BoltzTraP2, band interpolation and Boltzmann transport, 3 runs (18 atoms, 20 bands): from 15 s (516 irreducible k-points) to 22 s (999 irreducible k-points) on 4 vCPUs (AMD EPYC), summing to 57 s.", "Together these used 22 vCPU-hours."]}}